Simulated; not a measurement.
{"material": "amorphous Zn₀.₆Y₀.₄O₁.₂ on AlGaAs₂", "family": "amorphous insulators on silicon, germanium and other cubic channels", "design": {"channel": "AlGaAs2", "host": "Zn", "guest": "Y", "share": 0.4, "nitrogen": 0}, "what": "one periodic stack of amorphous Zn₀.₆Y₀.₄O₁.₂ and AlGaAs₂(001), with two interfaces", "formula": "Al24Ga24Y28Zn42As40O96", "method": "A stack is periodic, with two abrupt interfaces on AlGaAs₂(001), and has no native oxide, interlayer, hydrogen or fixed charge. Both of the channel's faces end in Al and Ga. The insulator has just enough extra anions to take the electrons of the faces' cut bonds. The channel is an unstrained, ordered cell of eight atoms, and not a random alloy. The insulator was melted and quenched between the faces by the learned potential PET-MAD, with every mass set to 25 u, under restraints that keep the channel whole, its back bonds free of anions, the anions apart and the film unpolarised. Then r²SCAN relaxed it for up to about eight steps at one k-point, with the channel's inner planes held, and lined up the two sides by the potentials at their atoms. The insulator's edges are medians over 6 cells of the glass alone, which PET-MAD quenched and r²SCAN relaxed. They are from PBE0 with 1/ε∞ of exact exchange, in one snapshot of PET-MAD's zero-point and 300 K vibrations. The channel's edges are HSE06's at r²SCAN's lattice, with the valence edge raised as spin–orbit coupling raises r²SCAN's. The code is our DFT code, but for the channel's lattice and spin–orbit shift and the glass's ε∞, which are VASP's.", "check_against_measurements": {"summary": "This method failed its check, against internal photoemission from one group on 12 channels and photoemission from seven groups on silicon. Between channels, a change in the insulator's conduction edge over the channel's valence edge was 0.68 eV off (root mean square), where 0.5 was allowed and predicting no change gives 0.70. A change of insulator was 0.69 eV off for electrons, against 0.64, and 0.87 for holes, against 0.92. Without silica, both were about twice as far off as predicting no change. Against internal photoemission, the conduction edges of insulators other than silica lay 0.5 eV too low on silicon, on average, and 0.5 eV too high on germanium. Barriers for holes were 0.7 eV too high on average, and Al₂O₃'s and HfO₂'s on silicon 0.9 to 2.3 eV too high. Nine of the alloy channels weren't compared, SiGe among them. The channel's gap, which the barrier for electrons subtracts, is unchecked, as are the density, the permittivity and the bonds.", "properties": {}}, "caveats": ["The potential feels no long-range field, and it sets where the ions near the interface end up, and so the interface's dipole. Melting eight pairs again in r²SCAN moved their mean barriers by up to 0.7 eV, and the standard errors leave that out.", "A stack has a gap if r²SCAN gives it over 0.3 eV at its one k-point. The others are averaged in, and the mean is unsound if they are the majority.", "By our own rule, a cell is partly crystallised if its cations' strongest Bragg peak is over half a perfect crystal's. Glassy ones have 0.15 to 0.4 of it, and some lie between.", "The hybrid's gaps of these glasses can miss those of real films by about 2 eV either way. Silica's is 9.9 eV against a measured 8.9 (Afanas'ev and Stesmans, 2000)."], "this_stack": {"electron_barrier_ev": -0.363, "hole_barrier_ev": 2.819, "r2scan_gap_at_one_k_point_ev": 1.091}, "mean_of_all_stacks": {"electron_barrier_ev": -0.25, "hole_barrier_ev": 2.708, "percent_with_a_gap": 100.0}, "partly_crystallised": false, "strongest_bragg_peak_of_the_cations": 0.14, "mean_atom_of_the_channel_faces": {"bonds_to_insulator_anions": 2.062, "bonds_to_insulator_cations": 0.188, "bonds_along_the_face": 0.0, "share_with_under_four_bonds": 0.0}, "largest_force_left_ev_angstrom": 0.238, "quench_ps": 14.1, "structure_from_learned_potential": {"lattice_angstrom": [[11.347, 0.0, 0.0], [0.0, 11.347, 0.0], [0.0, 0.0, 34.087]], "sites_fractional": [["Al", 0.0102, 0.0386, 0.4166], ["Ga", 0.2261, 0.233, 0.4245], ["Al", 0.9831, 0.4917, 0.4242], ["Ga", 0.2799, 0.7734, 0.413], ["Al", 0.4894, 0.9696, 0.4096], ["Ga", 0.774, 0.2767, 0.4131], ["Al", 0.5223, 0.5106, 0.4399], ["Ga", 0.7064, 0.7307, 0.4227], ["As", 0.13, 0.3853, 0.3803], ["As", 0.3675, 0.1246, 0.3782], ["As", 0.1222, 0.8831, 0.3785], ["As", 0.3839, 0.618, 0.3775], ["As", 0.6144, 0.3852, 0.3815], ["As", 0.8751, 0.1315, 0.3708], ["As", 0.6291, 0.865, 0.3708], ["As", 0.8668, 0.6276, 0.3819], ["Al", 0.0081, 0.2587, 0.334], ["Ga", 0.2496, 0.0024, 0.3335], ["Al", 0.9959, 0.7494, 0.3364], ["Ga", 0.2533, 0.5054, 0.3352], ["Al", 0.4986, 0.2524, 0.3365], ["Ga", 0.7505, 0.0002, 0.332], ["Al", 0.4951, 0.7426, 0.3327], ["Ga", 0.7463, 0.5009, 0.3362], ["As", 0.1246, 0.125, 0.2913], ["As", 0.3754, 0.375, 0.2913], ["As", 0.1246, 0.625, 0.2913], ["As", 0.3754, 0.875, 0.2913], ["As", 0.6246, 0.125, 0.2913], ["As", 0.8754, 0.375, 0.2913], ["As", 0.6246, 0.625, 0.2913], ["As", 0.8754, 0.875, 0.2913], ["Al", 0.0, 0.0, 0.2497], ["Ga", 0.25, 0.25, 0.2497], ["Al", 0.0, 0.5, 0.2497], ["Ga", 0.25, 0.75, 0.2497], ["Al", 0.5, 0.0, 0.2497], ["Ga", 0.75, 0.25, 0.2497], ["Al", 0.5, 0.5, 0.2497], ["Ga", 0.75, 0.75, 0.2497], ["As", 0.1246, 0.375, 0.2081], ["As", 0.3754, 0.125, 0.2081], ["As", 0.1246, 0.875, 0.2081], ["As", 0.3754, 0.625, 0.2081], ["As", 0.6246, 0.375, 0.2081], ["As", 0.8754, 0.125, 0.2081], ["As", 0.6246, 0.875, 0.2081], ["As", 0.8754, 0.625, 0.2081], ["Al", 0.0, 0.25, 0.1664], ["Ga", 0.25, 0.0, 0.1664], ["Al", 0.0, 0.75, 0.1664], ["Ga", 0.25, 0.5, 0.1664], ["Al", 0.5, 0.25, 0.1664], ["Ga", 0.75, 0.0, 0.1664], ["Al", 0.5, 0.75, 0.1664], ["Ga", 0.75, 0.5, 0.1664], ["As", 0.1246, 0.125, 0.1248], ["As", 0.3754, 0.375, 0.1248], ["As", 0.1246, 0.625, 0.1248], ["As", 0.3754, 0.875, 0.1248], ["As", 0.6246, 0.125, 0.1248], ["As", 0.8754, 0.375, 0.1248], ["As", 0.6246, 0.625, 0.1248], ["As", 0.8754, 0.875, 0.1248], ["Al", 0.9936, 0.0057, 0.0824], ["Ga", 0.2505, 0.2526, 0.0835], ["Al", 0.0001, 0.4968, 0.0835], ["Ga", 0.253, 0.7506, 0.0828], ["Al", 0.5001, 0.9993, 0.0823], ["Ga", 0.7482, 0.2537, 0.0808], ["Al", 0.4974, 0.5002, 0.0795], ["Ga", 0.7473, 0.7536, 0.0829], ["As", 0.1282, 0.3774, 0.0408], ["As", 0.373, 0.1268, 0.0425], ["As", 0.1245, 0.8797, 0.0447], ["As", 0.3742, 0.6334, 0.0364], ["As", 0.6197, 0.3688, 0.0356], ["As", 0.8759, 0.1345, 0.036], ["As", 0.6301, 0.8833, 0.039], ["As", 0.8709, 0.6202, 0.0443], ["Al", 0.0346, 0.2347, 0.9968], ["Ga", 0.2378, 0.0111, 0.0023], ["Al", 0.0079, 0.7407, 0.0081], ["Ga", 0.2199, 0.5289, 0.9978], ["Al", 0.4994, 0.2266, 0.9943], ["Ga", 0.7292, 0.0325, 0.9938], ["Al", 0.5296, 0.7395, 0.9968], ["Ga", 0.7376, 0.5167, 0.9994], ["O", 0.1037, 0.8513, 0.9122], ["Zn", 0.3352, 0.2894, 0.7092], ["O", 0.8948, 0.3721, 0.4369], ["O", 0.2621, 0.1525, 0.5659], ["Y", 0.5381, 0.7886, 0.756], ["Y", 0.2947, 0.6893, 0.8188], ["Zn", 0.5303, 0.8649, 0.8551], ["O", 0.5008, 0.2323, 0.5226], ["Y", 0.9268, 0.4279, 0.9146], ["O", 0.4844, 0.4631, 0.5505], ["O", 0.3867, 0.9271, 0.5243], ["O", 0.3279, 0.1922, 0.8774], ["O", 0.7946, 0.0072, 0.9451], ["O", 0.3825, 0.9383, 0.8816], ["Zn", 0.1916, 0.2666, 0.5239], ["O", 0.6143, 0.0133, 0.5212], ["O", 0.2118, 0.9526, 0.6797], ["Zn", 0.4725, 0.1167, 0.8557], ["O", 0.9236, 0.3054, 0.7153], ["O", 0.8474, 0.7537, 0.6021], ["O", 0.313, 0.949, 0.9591], ["O", 0.0845, 0.1567, 0.4387], ["Zn", 0.3292, 0.0332, 0.7104], ["Y", 0.9903, 0.9891, 0.9359], ["Zn", 0.7146, 0.8268, 0.6294], ["Zn", 0.0226, 0.714, 0.7728], ["Zn", 0.8151, 0.1897, 0.7428], ["O", 0.94, 0.9632, 0.4538], ["Y", 0.7844, 0.4165, 0.814], ["O", 0.6876, 0.1028, 0.717], ["O", 0.5982, 0.5974, 0.6201], ["Y", 0.855, 0.3614, 0.655], ["O", 0.2662, 0.6907, 0.8824], ["Zn", 0.033, 0.7053, 0.9352], ["Zn", 0.6663, 0.2747, 0.5], ["O", 0.621, 0.6222, 0.9851], ["Zn", 0.9873, 0.0635, 0.5326], ["O", 0.0052, 0.5947, 0.7323], ["O", 0.1063, 0.6355, 0.8172], ["O", 0.4096, 0.2822, 0.957], ["O", 0.9953, 0.048, 0.5932], ["O", 0.135, 0.6907, 0.6655], ["O", 0.7836, 0.5604, 0.5475], ["Zn", 0.7724, 0.5902, 0.6045], ["Zn", 0.5361, 0.6741, 0.6693], ["Zn", 0.8906, 0.0843, 0.638], ["O", 0.0421, 0.5594, 0.4663], ["O", 0.3954, 0.8757, 0.437], ["O", 0.257, 0.4672, 0.9475], ["O", 0.6922, 0.5699, 0.8431], ["O", 0.945, 0.8146, 0.9687], ["O", 0.125, 0.117, 0.9786], ["O", 0.0999, 0.1163, 0.8948], ["Y", 0.0063, 0.8467, 0.5744], ["O", 0.929, 0.0815, 0.7729], ["Zn", 0.4279, 0.4338, 0.935], ["Y", 0.0391, 0.7987, 0.8542], ["O", 0.3832, 0.4995, 0.8177], ["O", 0.3554, 0.6907, 0.5543], ["O", 0.6846, 0.7985, 0.8787], ["Zn", 0.5189, 0.6907, 0.576], ["Y", 0.7564, 0.7634, 0.5327], ["O", 0.3795, 0.8957, 0.7471], ["Zn", 0.0658, 0.4768, 0.8328], ["O", 0.5803, 0.6879, 0.5215], ["O", 0.2885, 0.6298, 0.7521], ["O", 0.5745, 0.6543, 0.4416], ["O", 0.7148, 0.2724, 0.7822], ["Zn", 0.9538, 0.2427, 0.4696], ["Y", 0.7472, 0.9999, 0.4733], ["O", 0.8763, 0.3207, 0.8646], ["O", 0.1909, 0.0834, 0.7467], ["Y", 0.2572, 0.7106, 0.6118], ["O", 0.0117, 0.5942, 0.8942], ["O", 0.6769, 0.357, 0.6792], ["O", 0.0143, 0.1028, 0.6737], ["O", 0.943, 0.4206, 0.5953], ["Y", 0.0439, 0.9712, 0.7174], ["Y", 0.2093, 0.2588, 0.9246], ["O", 0.2969, 0.2417, 0.475], ["O", 0.228, 0.7261, 0.4649], ["O", 0.8761, 0.866, 0.722], ["Zn", 0.24, 0.9753, 0.5485], ["O", 0.5095, 0.5332, 0.9024], ["Zn", 0.5208, 0.5579, 0.8445], ["Y", 0.1639, 0.0762, 0.6301], ["Y", 0.42, 0.7444, 0.4914], ["Zn", 0.2129, 0.5441, 0.4731], ["Zn", 0.8937, 0.2985, 0.5633], ["O", 0.1844, 0.4503, 0.5262], ["O", 0.1283, 0.8301, 0.7519], ["Zn", 0.7383, 0.7346, 0.8265], ["O", 0.586, 0.1078, 0.9772], ["O", 0.7804, 0.2131, 0.6239], ["O", 0.1039, 0.6383, 0.9841], ["Y", 0.2935, 0.3089, 0.8235], ["O", 0.4847, 0.7401, 0.8181], ["O", 0.7752, 0.1943, 0.4613], ["O", 0.765, 0.2257, 0.5418], ["Zn", 0.7526, 0.9584, 0.8901], ["Y", 0.4456, 0.0824, 0.4894], ["Zn", 0.234, 0.034, 0.8672], ["O", 0.2295, 0.2497, 0.6652], ["O", 0.8572, 0.5663, 0.658], ["Zn", 0.9138, 0.4528, 0.7418], ["Zn", 0.8419, 0.9263, 0.7789], ["O", 0.7481, 0.9904, 0.6414], ["Zn", 0.1998, 0.5488, 0.9001], ["O", 0.166, 0.3984, 0.8724], ["Y", 0.5976, 0.1864, 0.6556], ["O", 0.667, 0.7861, 0.6879], ["O", 0.8441, 0.9541, 0.5363], ["Zn", 0.4281, 0.373, 0.5003], ["O", 0.4456, 0.1504, 0.7034], ["Y", 0.2599, 0.7694, 0.7048], ["Zn", 0.2343, 0.9489, 0.7794], ["Y", 0.9981, 0.5447, 0.5416], ["Zn", 0.4126, 0.5133, 0.7577], ["Zn", 0.2894, 0.3646, 0.6334], ["Zn", 0.2767, 0.8333, 0.9142], ["O", 0.9707, 0.401, 0.7936], ["O", 0.3892, 0.7422, 0.6581], ["O", 0.6859, 0.8593, 0.7865], ["O", 0.1295, 0.212, 0.8152], ["Zn", 0.5056, 0.9485, 0.5645], ["O", 0.7569, 0.8043, 0.468], ["Zn", 0.433, 0.2052, 0.5765], ["Y", 0.6501, 0.6465, 0.92], ["O", 0.9018, 0.7815, 0.808], ["Y", 0.5521, 0.1997, 0.757], ["O", 0.2237, 0.3688, 0.7518], ["O", 0.7632, 0.529, 0.7512], ["O", 0.0168, 0.2306, 0.5224], ["Y", 0.0387, 0.8049, 0.4741], ["O", 0.5994, 0.4207, 0.4765], ["O", 0.5372, 0.6125, 0.7263], ["O", 0.537, 0.0834, 0.5999], ["Y", 0.0801, 0.2378, 0.754], ["O", 0.3844, 0.5165, 0.4688], ["O", 0.9154, 0.9746, 0.8715], ["O", 0.4377, 0.1844, 0.8066], ["O", 0.618, 0.8345, 0.5831], ["O", 0.078, 0.6555, 0.5863], ["Y", 0.7227, 0.0678, 0.5737], ["O", 0.0231, 0.3108, 0.9522], ["O", 0.5264, 0.7965, 0.9487], ["O", 0.9547, 0.7276, 0.5231], ["Y", 0.8209, 0.677, 0.7107], ["Zn", 0.6258, 0.4607, 0.7192], ["O", 0.3153, 0.51, 0.6123], ["O", 0.4624, 0.3037, 0.6243], ["Zn", 0.5017, 0.4596, 0.6078], ["Zn", 0.3177, 0.5184, 0.5537], ["O", 0.7848, 0.5093, 0.9463], ["O", 0.1899, 0.9013, 0.8309], ["O", 0.4755, 0.3695, 0.7374], ["Y", 0.9748, 0.154, 0.8457], ["O", 0.5935, 0.0244, 0.8784], ["Zn", 0.7395, 0.9518, 0.698], ["Zn", 0.1576, 0.524, 0.7421], ["O", 0.0975, 0.9316, 0.5199], ["Zn", 0.6296, 0.5207, 0.5232], ["Y", 0.4921, 0.9787, 0.9361], ["O", 0.1917, 0.8976, 0.5975], ["Zn", 0.0056, 0.6282, 0.6375], ["O", 0.5713, 0.0461, 0.4443]]}, "structure_after_r2scan": {"lattice_angstrom": [[11.347, 0.0, 0.0], [0.0, 11.347, 0.0], [0.0, 0.0, 34.087]], "sites_fractional": [["Al", 0.0143, 0.0314, 0.4162], ["Ga", 0.2276, 0.2271, 0.4249], ["Al", 0.986, 0.4865, 0.4238], ["Ga", 0.2829, 0.7711, 0.4135], ["Al", 0.4924, 0.9664, 0.4091], ["Ga", 0.7789, 0.2713, 0.4133], ["Al", 0.5251, 0.5049, 0.4395], ["Ga", 0.7083, 0.7248, 0.4227], ["As", 0.1328, 0.381, 0.3804], ["As", 0.3684, 0.1217, 0.3783], ["As", 0.1263, 0.8792, 0.378], ["As", 0.3846, 0.6161, 0.3775], ["As", 0.618, 0.3796, 0.3821], ["As", 0.8777, 0.1276, 0.371], ["As", 0.6326, 0.8615, 0.3708], ["As", 0.8678, 0.6236, 0.382], ["Al", 0.0081, 0.2572, 0.3341], ["Ga", 0.2499, 0.0012, 0.3332], ["Al", 0.9959, 0.7478, 0.3364], ["Ga", 0.2534, 0.5046, 0.3351], ["Al", 0.4987, 0.2509, 0.3365], ["Ga", 0.7505, 0.9995, 0.332], ["Al", 0.4953, 0.7424, 0.3328], ["Ga", 0.7462, 0.4989, 0.3362], ["As", 0.1246, 0.125, 0.2913], ["As", 0.3754, 0.375, 0.2913], ["As", 0.1246, 0.625, 0.2913], ["As", 0.3754, 0.875, 0.2913], ["As", 0.6246, 0.125, 0.2913], ["As", 0.8754, 0.375, 0.2913], ["As", 0.6246, 0.625, 0.2913], ["As", 0.8754, 0.875, 0.2913], ["Al", 0.0, 0.0, 0.2497], ["Ga", 0.25, 0.25, 0.2497], ["Al", 0.0, 0.5, 0.2497], ["Ga", 0.25, 0.75, 0.2497], ["Al", 0.5, 0.0, 0.2497], ["Ga", 0.75, 0.25, 0.2497], ["Al", 0.5, 0.5, 0.2497], ["Ga", 0.75, 0.75, 0.2497], ["As", 0.1246, 0.375, 0.2081], ["As", 0.3754, 0.125, 0.2081], ["As", 0.1246, 0.875, 0.2081], ["As", 0.3754, 0.625, 0.2081], ["As", 0.6246, 0.375, 0.2081], ["As", 0.8754, 0.125, 0.2081], ["As", 0.6246, 0.875, 0.2081], ["As", 0.8754, 0.625, 0.2081], ["Al", 0.0, 0.25, 0.1664], ["Ga", 0.25, 0.0, 0.1664], ["Al", 0.0, 0.75, 0.1664], ["Ga", 0.25, 0.5, 0.1664], ["Al", 0.5, 0.25, 0.1664], ["Ga", 0.75, 0.0, 0.1664], ["Al", 0.5, 0.75, 0.1664], ["Ga", 0.75, 0.5, 0.1664], ["As", 0.1246, 0.125, 0.1248], ["As", 0.3754, 0.375, 0.1248], ["As", 0.1246, 0.625, 0.1248], ["As", 0.3754, 0.875, 0.1248], ["As", 0.6246, 0.125, 0.1248], ["As", 0.8754, 0.375, 0.1248], ["As", 0.6246, 0.625, 0.1248], ["As", 0.8754, 0.875, 0.1248], ["Al", 0.9955, 0.0025, 0.0821], ["Ga", 0.2523, 0.2502, 0.0836], ["Al", 0.0001, 0.4962, 0.083], ["Ga", 0.2542, 0.7485, 0.0828], ["Al", 0.5028, 0.9963, 0.082], ["Ga", 0.7495, 0.2517, 0.081], ["Al", 0.4983, 0.4991, 0.0795], ["Ga", 0.7508, 0.7505, 0.0823], ["As", 0.1277, 0.3728, 0.0411], ["As", 0.3728, 0.1203, 0.0419], ["As", 0.1225, 0.8723, 0.0434], ["As", 0.3762, 0.6319, 0.036], ["As", 0.6188, 0.3646, 0.0354], ["As", 0.8766, 0.1305, 0.0361], ["As", 0.633, 0.8792, 0.0381], ["As", 0.8745, 0.6193, 0.0414], ["Al", 0.0371, 0.2256, 0.9976], ["Ga", 0.237, 0.0024, 0.0016], ["Al", 0.0153, 0.7331, 0.0026], ["Ga", 0.2226, 0.5222, 0.9987], ["Al", 0.5043, 0.2161, 0.9945], ["Ga", 0.7352, 0.0246, 0.9927], ["Al", 0.5312, 0.7369, 0.9956], ["Ga", 0.7362, 0.512, 0.9988], ["O", 0.1066, 0.8396, 0.9026], ["Zn", 0.3734, 0.2847, 0.6968], ["O", 0.8988, 0.3665, 0.4372], ["O", 0.266, 0.1439, 0.567], ["Y", 0.5252, 0.761, 0.7589], ["Y", 0.3036, 0.6448, 0.8231], ["Zn", 0.5283, 0.8466, 0.8588], ["O", 0.5032, 0.2237, 0.5224], ["Y", 0.9156, 0.3998, 0.916], ["O", 0.4873, 0.4502, 0.5516], ["O", 0.3909, 0.9177, 0.5244], ["O", 0.338, 0.1833, 0.878], ["O", 0.8049, 0.0027, 0.944], ["O", 0.38, 0.9205, 0.8802], ["Zn", 0.1933, 0.2564, 0.5238], ["O", 0.6197, 0.0057, 0.5205], ["O", 0.2072, 0.939, 0.68], ["Zn", 0.4821, 0.1089, 0.8541], ["O", 0.9361, 0.3077, 0.7195], ["O", 0.8443, 0.7524, 0.6], ["O", 0.3048, 0.9416, 0.9562], ["O", 0.0865, 0.1502, 0.4389], ["Zn", 0.3349, 0.0271, 0.7081], ["Y", 0.9974, 0.9833, 0.9319], ["Zn", 0.7152, 0.8276, 0.6285], ["Zn", 0.036, 0.689, 0.7749], ["Zn", 0.8315, 0.1791, 0.7454], ["O", 0.9444, 0.9518, 0.4524], ["Y", 0.7837, 0.4056, 0.8172], ["O", 0.702, 0.0961, 0.7166], ["O", 0.5973, 0.5858, 0.6199], ["Y", 0.8614, 0.3574, 0.6589], ["O", 0.2915, 0.6654, 0.8874], ["Zn", 0.0384, 0.6956, 0.9273], ["Zn", 0.6688, 0.2669, 0.4993], ["O", 0.622, 0.6196, 0.9837], ["Zn", 0.9926, 0.0558, 0.5332], ["O", 0.005, 0.5941, 0.7298], ["O", 0.1142, 0.6586, 0.8248], ["O", 0.4152, 0.2627, 0.9555], ["O", 0.9978, 0.0331, 0.5957], ["O", 0.1589, 0.6392, 0.6699], ["O", 0.7875, 0.55, 0.5497], ["Zn", 0.7742, 0.5893, 0.6066], ["Zn", 0.5383, 0.6683, 0.6684], ["Zn", 0.8961, 0.0771, 0.6411], ["O", 0.0461, 0.556, 0.4654], ["O", 0.3991, 0.8729, 0.4372], ["O", 0.2671, 0.4486, 0.9511], ["O", 0.6939, 0.5593, 0.8442], ["O", 0.9572, 0.8058, 0.9621], ["O", 0.1262, 0.1088, 0.9777], ["O", 0.1053, 0.1182, 0.8926], ["Y", 0.0096, 0.8359, 0.5754], ["O", 0.9298, 0.0575, 0.7738], ["Zn", 0.4354, 0.4182, 0.9362], ["Y", 0.0405, 0.841, 0.8428], ["O", 0.3943, 0.4717, 0.8156], ["O", 0.3591, 0.6794, 0.555], ["O", 0.6888, 0.7902, 0.8765], ["Zn", 0.5234, 0.6776, 0.5754], ["Y", 0.76, 0.7541, 0.533], ["O", 0.3844, 0.8913, 0.7464], ["Zn", 0.0626, 0.4984, 0.8437], ["O", 0.5846, 0.6756, 0.5212], ["O", 0.2961, 0.6291, 0.7536], ["O", 0.575, 0.6497, 0.4413], ["O", 0.7235, 0.2614, 0.7812], ["Zn", 0.9553, 0.2368, 0.4708], ["Y", 0.7517, 0.9909, 0.472], ["O", 0.8836, 0.298, 0.8622], ["O", 0.2054, 0.0803, 0.7434], ["Y", 0.2649, 0.6973, 0.6125], ["O", 0.0218, 0.5521, 0.8987], ["O", 0.6827, 0.3446, 0.6775], ["O", 0.0201, 0.1042, 0.6774], ["O", 0.9577, 0.4161, 0.5984], ["Y", 0.0434, 0.9676, 0.7223], ["Y", 0.215, 0.2529, 0.9262], ["O", 0.2998, 0.2345, 0.4755], ["O", 0.2321, 0.7209, 0.4651], ["O", 0.8808, 0.8589, 0.7181], ["Zn", 0.2448, 0.963, 0.5492], ["O", 0.5197, 0.5116, 0.9024], ["Zn", 0.5269, 0.5334, 0.8453], ["Y", 0.1649, 0.0618, 0.6304], ["Y", 0.4247, 0.7358, 0.4908], ["Zn", 0.2159, 0.5374, 0.4727], ["Zn", 0.8895, 0.2924, 0.57], ["O", 0.1862, 0.4435, 0.5261], ["O", 0.1306, 0.8264, 0.7555], ["Zn", 0.7439, 0.7206, 0.8253], ["O", 0.5921, 0.0993, 0.9766], ["O", 0.8015, 0.2124, 0.6218], ["O", 0.1147, 0.6334, 0.9796], ["Y", 0.2949, 0.2967, 0.8255], ["O", 0.4813, 0.7238, 0.8208], ["O", 0.78, 0.1869, 0.4616], ["O", 0.7674, 0.2262, 0.5422], ["Zn", 0.7546, 0.9533, 0.89], ["Y", 0.4492, 0.073, 0.4893], ["Zn", 0.2467, 0.0314, 0.8717], ["O", 0.2318, 0.2311, 0.6642], ["O", 0.8617, 0.5609, 0.6583], ["Zn", 0.9257, 0.4531, 0.7489], ["Zn", 0.8364, 0.9077, 0.7754], ["O", 0.7447, 0.9947, 0.6407], ["Zn", 0.2081, 0.533, 0.9058], ["O", 0.1858, 0.3892, 0.872], ["Y", 0.6119, 0.1706, 0.6551], ["O", 0.6729, 0.7776, 0.6833], ["O", 0.8493, 0.9485, 0.5351], ["Zn", 0.4315, 0.364, 0.4995], ["O", 0.4619, 0.1328, 0.6998], ["Y", 0.2657, 0.7697, 0.707], ["Zn", 0.249, 0.9493, 0.7789], ["Y", 0.002, 0.5345, 0.5439], ["Zn", 0.3981, 0.4915, 0.7506], ["Zn", 0.281, 0.3502, 0.6311], ["Zn", 0.2786, 0.8142, 0.9141], ["O", 0.9556, 0.4617, 0.8037], ["O", 0.3907, 0.7414, 0.6592], ["O", 0.6861, 0.828, 0.7794], ["O", 0.1269, 0.2474, 0.7995], ["Zn", 0.5113, 0.9425, 0.5641], ["O", 0.7615, 0.7949, 0.4685], ["Zn", 0.4366, 0.1986, 0.5771], ["Y", 0.6517, 0.6375, 0.9192], ["O", 0.9007, 0.7685, 0.8045], ["Y", 0.5628, 0.1874, 0.7562], ["O", 0.2463, 0.3918, 0.7279], ["O", 0.7635, 0.518, 0.7494], ["O", 0.02, 0.2219, 0.5236], ["Y", 0.0415, 0.7951, 0.4748], ["O", 0.6024, 0.4142, 0.4765], ["O", 0.5357, 0.5985, 0.7227], ["O", 0.5462, 0.0801, 0.5984], ["Y", 0.1204, 0.2454, 0.7338], ["O", 0.3871, 0.5085, 0.4685], ["O", 0.9154, 0.9776, 0.8685], ["O", 0.4447, 0.1737, 0.8052], ["O", 0.6169, 0.8244, 0.5825], ["O", 0.0812, 0.6489, 0.59], ["Y", 0.7304, 0.0639, 0.5719], ["O", 0.0266, 0.2999, 0.9527], ["O", 0.527, 0.7947, 0.9473], ["O", 0.96, 0.716, 0.5246], ["Y", 0.8195, 0.6701, 0.7123], ["Zn", 0.6328, 0.4492, 0.719], ["O", 0.3147, 0.496, 0.6116], ["O", 0.4602, 0.2932, 0.6281], ["Zn", 0.5026, 0.4463, 0.6093], ["Zn", 0.3219, 0.5068, 0.5531], ["O", 0.7794, 0.4977, 0.9452], ["O", 0.1641, 0.9756, 0.8257], ["O", 0.4889, 0.3549, 0.7349], ["Y", 0.9977, 0.1495, 0.8375], ["O", 0.5921, 0.0127, 0.8796], ["Zn", 0.738, 0.9405, 0.6977], ["Zn", 0.1672, 0.5379, 0.7168], ["O", 0.1004, 0.9228, 0.521], ["Zn", 0.6344, 0.5085, 0.5245], ["Y", 0.4863, 0.9773, 0.9362], ["O", 0.1968, 0.8835, 0.5984], ["Zn", 0.0183, 0.5978, 0.6395], ["O", 0.5753, 0.0412, 0.4439]]}, "definitions": "The barrier for holes is the channel's valence edge less the insulator's, and that for electrons is the insulator's conduction edge less the channel's. By our own rule, the glass's valence edge passes over one filled level for every 20 anions, which in oxides usually puts it 0.2 to 0.7 eV under the highest, and with nitrogen can put it further. Its conduction edge passes over up to as many empty levels that are spread over fewer than ten atoms.", "run_times": ["r²SCAN and HSE06 on the channel's crystal in our DFT code (8 atoms): 41 s on 16 vCPUs (AMD EPYC).", "melt, quench and vibrations of the glass with PET-MAD, 6 runs (121 atoms): 2,053 to 3,051 s each on 4 vCPUs (AMD EPYC).", "r²SCAN relaxation of the glass in our DFT code, 6 runs (121 atoms): 161 to 612 s each on 16 vCPUs (AMD EPYC).", "levels of the glass in our DFT code, once with HSE06 and twice with dielectric-dependent PBE0, 6 runs (121 atoms): 383 to 697 s each on 16 vCPUs (AMD EPYC, Intel Xeon).", "melt and quench of the insulator on the channel with PET-MAD, 10 runs (254 atoms): 945 to 2,934 s each on 16 vCPUs (AMD EPYC, Intel Xeon).", "r²SCAN relaxation of the stack in our DFT code, 10 runs (254 atoms): 302 to 843 s each on 16 vCPUs (Intel Xeon)."]}